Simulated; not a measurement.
{"material": "Zr₂Pd on Si(111)", "family": "metallic compounds on silicon and germanium", "design": {"semiconductor": "Si", "face": "(111)", "contact": "Zr2Pd"}, "name": "Zr₂Pd on Si(111)", "semiconductor": "Si", "semiconductor_face": "(111)", "contact": "Zr2Pd", "contact_structure": "relaxed from COD 1522408", "contact_space_group": "I4/mmm", "spin": "none, so any magnetic order is left out", "terminating_element": null, "segregated_element": null, "method": "Periodic cells of alternating semiconductor and contact, each with two interfaces and its own orientation of the contact, which takes the strain. The learned potential PET-MAD chose each cell's endings and arrangement. Our DFT code then relaxed all but the semiconductor's middle in r²SCAN (PAW, 480 eV). A barrier joins r²SCAN's Fermi level to the bulk's HSE06 band edges through the electrostatic potential in that middle, with spin–orbit coupling in the valence edge. It and the interface energy are means of the cell's two interfaces. The interface energy is against the bulk semiconductor and the strained contact, whose strain energy is the learned potential's, at the chemical potentials given, which are in the middle of any range that is left free, and against the pure element for any added atoms. That with no reservoir has each cell at the potentials that favour it least, of those that the two crystals allow. A relaxation has settled once its forces are under 0.12 eV/Å and the next step promises under 0.03 eV, or once they are under 0.35 eV/Å and two steps have gained under 0.03 eV.", "check_against_measurements": {"summary": "This method failed its comparison with measurements on such contacts. Against published barriers of 12 compound contacts on Si and Ge, half of them sputtered nitrides and most with one reading, it was 0.30 eV off (root mean square). The difference between two contacts was 0.36 eV off, which is worse than the 0.26 eV of predicting none, and had the right sign in only 7 of 18 pairs that differ by 0.2 eV or more. Three of the nitrides, including the worst miss, had an amorphous layer at the interface, which the calculation lacks, but it fails without them too. SiGe and interface energies are unchecked. So these values are this method's, and aren't known to be a real contact's.", "properties": {}}, "notes": ["every interface is clean and at 0 K; the search lets the outer 3 to 4 Å of each crystal mix, which for a reactive metal can take up most or all of the contact, as that may be only 11 Å thick", "the search is short and can miss the lowest arrangement, and the barriers have no image lowering or band bending", "the k-mesh is shifted to leave out the zone's centre, so states at a band's very edge aren't sampled; a negative barrier means that the Fermi level lies in the band, and its size is rough", "VASP supplied the band edges' small steps from the k-mesh to the true extrema, and the spin–orbit shift"], "caution": "Some of these results are doubtful; see the notes after them.", "electron_barrier_eV": 0.29, "hole_barrier_eV": 0.83, "hse06_band_gap_eV": 1.12, "interface_energy_J_per_m2": -0.39, "interface_energy_with_no_reservoir_J_per_m2": -0.28, "values_are": "means over the cells", "cells_without_a_result": 0, "barrier_standard_error_eV": 0.08, "barrier_standard_error_is": "from the difference between a cell's two interfaces", "chemical_potentials_against_the_elements_eV": {"Si": 0.0, "Zr": -0.38, "Pd": -0.75}, "cells": [{"contact_face": "(101)", "contact_strains_percent": [2.0, -0.1], "area_angstrom2": 76.9, "formula": "Pd16Si92Zr35", "electron_barrier_eV": 0.34, "hole_barrier_eV": 0.78, "interface_energy_J_per_m2": -0.53, "depth_of_the_deepest_atom_whose_bonding_differs_from_the_bulks_angstrom": 3.9, "k_mesh": [4, 2, 1], "largest_force_eV_per_angstrom": 0.106, "relaxation_settled": true, "thickest_mixed_layer_angstrom": 5.1, "contact_atoms": 51, "contact_atoms_over_3.6_angstrom_from_the_semiconductors": 15, "structure_from_the_learned_potential": {"lattice_angstrom": [[0.0, 6.662, 0.0], [-11.539, 0.0, 0.0], [-1.092, -1.235, 36.352]], "species": ["Zr", "Zr", "Zr", "Zr", "Si", "Pd", "Si", "Pd", "Pd", "Pd", "Zr", "Zr", "Si", "Zr", "Zr", "Si", "Zr", "Zr", "Si", "Si", "Si", "Zr", "Si", "Zr", "Si", "Si", "Zr", "Si", "Si", "Si", "Si", "Si", "Si", "Si", "Si", "Si", "Si", "Si", "Si", "Si", "Si", "Si", "Si", "Si", "Si", "Si", "Si", "Si", "Si", "Si", "Si", "Si", "Si", "Si", "Si", "Si", "Si", "Si", "Si", "Si", "Si", "Si", "Si", "Si", "Si", "Si", "Si", "Si", "Si", "Si", "Si", "Si", "Si", "Si", "Si", "Si", "Si", "Si", "Si", "Si", "Si", "Si", "Si", "Si", "Si", "Si", "Si", "Si", "Si", "Si", "Si", "Si", "Si", "Si", "Si", "Si", "Si", "Si", "Si", "Zr", "Si", "Zr", "Pd", "Pd", "Si", "Si", "Si", "Si", "Si", "Si", "Si", "Pd", "Pd", "Si", "Zr", "Si", "Zr", "Zr", "Zr", "Zr", "Zr", "Zr", "Zr", "Pd", "Pd", "Pd", "Pd", "Zr", "Zr", "Zr", "Zr", "Zr", "Zr", "Zr", "Zr", "Pd", "Pd", "Pd", "Pd", "Zr", "Zr", "Zr", "Zr"], "cartesian_positions_angstrom": [[-9.489, 5.472, -16.252], [-9.458, 2.265, -15.561], [-4.048, 3.79, -15.266], [-4.11, 0.397, -15.318], [-11.078, 0.356, -14.68], [-6.457, 2.21, -14.285], [-1.752, 4.002, -13.794], [-6.413, 5.153, -14.276], [-10.94, 4.598, -14.089], [-1.624, 6.598, -13.6], [-8.601, 0.249, -13.416], [-8.529, 3.692, -12.881], [-5.746, 0.347, -12.91], [-3.524, 2.077, -12.731], [-0.01, 2.184, -12.701], [-5.708, 3.631, -12.525], [-3.61, 5.307, -12.297], [-11.375, 5.535, -11.335], [-1.884, 0.65, -11.144], [-9.552, 1.37, -11.21], [-1.918, 3.553, -10.929], [-6.784, 1.768, -10.748], [-8.739, 5.858, -10.891], [-6.282, 5.174, -10.478], [-4.316, 0.5, -10.442], [-9.383, 3.592, -10.37], [-11.581, 2.081, -9.498], [-5.805, 3.271, -8.402], [-2.054, 3.329, -8.37], [-11.477, 6.424, -8.398], [-7.637, 6.682, -8.392], [-3.865, 0.046, -8.194], [-9.548, 3.307, -8.05], [-3.925, 4.439, -7.505], [-1.873, 1.051, -7.479], [-5.79, 1.122, -7.42], [-9.591, 0.997, -7.485], [-0.064, 4.332, -7.435], [-7.601, 4.478, -7.455], [-5.77, 1.11, -5.104], [-7.693, 4.442, -5.104], [-1.923, 1.11, -5.104], [-3.846, 4.442, -5.104], [-9.616, 1.11, -5.104], [0.0, 4.442, -5.104], [-3.846, 2.221, -4.318], [-5.77, 5.552, -4.318], [0.0, 2.221, -4.318], [-1.923, 5.552, -4.318], [-7.693, 2.221, -4.318], [-9.616, 5.552, -4.318], [-3.846, 2.221, -1.963], [-5.77, 5.552, -1.963], [0.0, 2.221, -1.963], [-1.923, 5.552, -1.963], [-7.693, 2.221, -1.963], [-9.616, 5.552, -1.963], [-1.923, 3.331, -1.178], [-3.846, 6.662, -1.178], [-9.616, 3.331, -1.178], [0.0, 6.662, -1.178], [-5.77, 3.331, -1.178], [-7.693, 6.662, -1.178], [-1.923, 3.331, 1.178], [-3.846, 6.662, 1.178], [-9.616, 3.331, 1.178], [0.0, 6.662, 1.178], [-5.77, 3.331, 1.178], [-7.693, 6.662, 1.178], [0.0, 4.442, 1.963], [-1.923, 1.11, 1.963], [-7.693, 4.442, 1.963], [-9.616, 1.11, 1.963], [-3.846, 4.442, 1.963], [-5.77, 1.11, 1.963], [0.0, 4.442, 4.318], [-1.923, 1.11, 4.318], [-7.693, 4.442, 4.318], [-9.616, 1.11, 4.318], [-3.846, 4.442, 4.318], [-5.77, 1.11, 4.318], [-9.616, 5.552, 5.104], [0.0, 2.221, 5.104], [-5.77, 5.552, 5.104], [-7.693, 2.221, 5.104], [-1.923, 5.552, 5.104], [-3.846, 2.221, 5.104], [-11.545, 2.247, 7.416], [-9.621, 5.508, 7.461], [-1.979, 5.552, 7.45], [-7.696, 2.242, 7.477], [-3.848, 2.21, 7.463], [-5.726, 5.584, 7.532], [-0.035, 6.661, 8.114], [-7.723, 6.6, 8.274], [-1.927, 3.334, 8.23], [-3.794, 0.07, 8.398], [-5.724, 3.355, 8.369], [-9.693, 3.311, 8.395], [-7.785, 2.019, 10.16], [-0.428, 0.676, 10.293], [-9.81, 5.374, 10.434], [-6.876, 5.776, 10.399], [-2.891, 0.78, 10.569], [-1.726, 3.016, 10.559], [-10.897, 2.783, 10.762], [-5.569, 3.611, 10.804], [-5.308, 0.83, 10.948], [-2.763, 5.562, 12.073], [-7.714, 4.108, 11.876], [-8.059, 0.183, 12.317], [-3.548, 3.336, 12.1], [-9.397, 2.435, 12.566], [-3.826, 0.927, 12.945], [-0.884, 0.967, 12.924], [-10.183, 6.104, 12.994], [-0.537, 4.15, 12.955], [-5.617, 5.491, 13.125], [-6.29, 2.216, 13.289], [-2.763, 5.819, 14.763], [-8.493, 4.352, 14.464], [-2.929, 2.617, 14.853], [-8.899, 0.968, 14.89], [-11.015, 2.81, 15.089], [-11.066, 5.71, 15.22], [-5.082, 0.708, 15.373], [-5.039, 4.353, 15.675], [-6.96, 5.968, 16.808], [-0.977, 0.936, 16.584], [-6.92, 2.562, 16.65], [-1.108, 4.236, 16.967], [-3.649, 5.928, 17.82], [-9.572, 0.89, 17.795], [-3.612, 2.531, 17.828], [-9.414, 4.24, 17.379], [-12.222, 6.193, 18.997], [-5.737, 0.953, 18.825], [-12.222, 2.34, 18.953], [-5.738, 4.165, 18.735], [-8.059, 5.88, 19.856], [-2.569, 0.899, 20.547], [-7.988, 2.562, 19.729], [-2.515, 4.233, 20.136]]}, "structure_relaxed_in_r2scan": {"lattice_angstrom": [[0.0, 6.662, 0.0], [-11.539, 0.0, 0.0], [-1.025, -1.242, 36.383]], "species": ["Zr", "Zr", "Zr", "Zr", "Si", "Pd", "Si", "Pd", "Pd", "Pd", "Zr", "Zr", "Si", "Zr", "Zr", "Si", "Zr", "Zr", "Si", "Si", "Si", "Zr", "Si", "Zr", "Si", "Si", "Zr", "Si", "Si", "Si", "Si", "Si", "Si", "Si", "Si", "Si", "Si", "Si", "Si", "Si", "Si", "Si", "Si", "Si", "Si", "Si", "Si", "Si", "Si", "Si", "Si", "Si", "Si", "Si", "Si", "Si", "Si", "Si", "Si", "Si", "Si", "Si", "Si", "Si", "Si", "Si", "Si", "Si", "Si", "Si", "Si", "Si", "Si", "Si", "Si", "Si", "Si", "Si", "Si", "Si", "Si", "Si", "Si", "Si", "Si", "Si", "Si", "Si", "Si", "Si", "Si", "Si", "Si", "Si", "Si", "Si", "Si", "Si", "Si", "Zr", "Si", "Zr", "Pd", "Pd", "Si", "Si", "Si", "Si", "Si", "Si", "Si", "Pd", "Pd", "Si", "Zr", "Si", "Zr", "Zr", "Zr", "Zr", "Zr", "Zr", "Zr", "Pd", "Pd", "Pd", "Pd", "Zr", "Zr", "Zr", "Zr", "Zr", "Zr", "Zr", "Zr", "Pd", "Pd", "Pd", "Pd", "Zr", "Zr", "Zr", "Zr"], "cartesian_positions_angstrom": [[-9.486, 5.491, -16.21], [-9.492, 2.298, -15.587], [-4.076, 3.797, -15.247], [-4.068, 0.42, -15.291], [-11.097, 0.35, -14.665], [-6.501, 2.251, -14.317], [-1.775, 3.978, -13.769], [-6.537, 5.134, -14.354], [-10.965, 4.589, -14.074], [-1.714, 6.573, -13.669], [-8.614, 0.252, -13.433], [-8.57, 3.644, -12.895], [-5.756, 0.331, -13.007], [-3.58, 2.101, -12.676], [-0.074, 2.136, -12.712], [-5.722, 3.712, -12.585], [-3.582, 5.289, -12.194], [-11.388, 5.556, -11.336], [-1.913, 0.64, -11.141], [-9.587, 1.357, -11.223], [-1.9, 3.541, -10.958], [-6.79, 1.805, -10.874], [-8.757, 5.834, -10.94], [-6.325, 5.14, -10.483], [-4.405, 0.525, -10.436], [-9.333, 3.597, -10.362], [-11.583, 2.068, -9.536], [-5.832, 3.242, -8.407], [-2.069, 3.297, -8.368], [-11.477, 6.421, -8.362], [-7.626, 6.688, -8.43], [-3.858, 0.033, -8.215], [-9.552, 3.315, -8.05], [-3.957, 4.418, -7.519], [-1.873, 1.032, -7.476], [-5.787, 1.101, -7.415], [-9.577, 0.978, -7.489], [-0.082, 4.314, -7.443], [-7.6, 4.477, -7.444], [-5.77, 1.11, -5.104], [-7.693, 4.442, -5.104], [-1.923, 1.11, -5.104], [-3.846, 4.442, -5.104], [-9.616, 1.11, -5.104], [0.0, 4.442, -5.104], [-3.846, 2.221, -4.318], [-5.77, 5.552, -4.318], [0.0, 2.221, -4.318], [-1.923, 5.552, -4.318], [-7.693, 2.221, -4.318], [-9.616, 5.552, -4.318], [-3.846, 2.221, -1.963], [-5.77, 5.552, -1.963], [0.0, 2.221, -1.963], [-1.923, 5.552, -1.963], [-7.693, 2.221, -1.963], [-9.616, 5.552, -1.963], [-1.923, 3.331, -1.178], [-3.846, 6.662, -1.178], [-9.616, 3.331, -1.178], [0.0, 6.662, -1.178], [-5.77, 3.331, -1.178], [-7.693, 6.662, -1.178], [-1.923, 3.331, 1.178], [-3.846, 6.662, 1.178], [-9.616, 3.331, 1.178], [0.0, 6.662, 1.178], [-5.77, 3.331, 1.178], [-7.693, 6.662, 1.178], [0.0, 4.442, 1.963], [-1.923, 1.11, 1.963], [-7.693, 4.442, 1.963], [-9.616, 1.11, 1.963], [-3.846, 4.442, 1.963], [-5.77, 1.11, 1.963], [0.0, 4.442, 4.318], [-1.923, 1.11, 4.318], [-7.693, 4.442, 4.318], [-9.616, 1.11, 4.318], [-3.846, 4.442, 4.318], [-5.77, 1.11, 4.318], [-9.616, 5.552, 5.104], [0.0, 2.221, 5.104], [-5.77, 5.552, 5.104], [-7.693, 2.221, 5.104], [-1.923, 5.552, 5.104], [-3.846, 2.221, 5.104], [-11.539, 2.242, 7.417], [-9.597, 5.517, 7.444], [-1.977, 5.548, 7.445], [-7.718, 2.231, 7.47], [-3.869, 2.207, 7.46], [-5.723, 5.582, 7.522], [-0.032, 6.646, 8.105], [-7.702, 6.595, 8.286], [-1.937, 3.325, 8.207], [-3.791, 0.07, 8.396], [-5.741, 3.356, 8.396], [-9.68, 3.326, 8.378], [-7.834, 2.09, 10.184], [-0.483, 0.665, 10.282], [-9.869, 5.341, 10.446], [-6.948, 5.871, 10.467], [-2.955, 0.761, 10.607], [-1.722, 2.945, 10.532], [-10.908, 2.716, 10.781], [-5.622, 3.688, 10.821], [-5.354, 0.886, 10.972], [-2.744, 5.541, 12.146], [-7.725, 4.157, 11.926], [-8.137, 0.232, 12.332], [-3.579, 3.313, 12.05], [-9.398, 2.5, 12.58], [-3.794, 0.917, 12.979], [-0.805, 0.943, 12.937], [-10.185, 5.954, 13.032], [-0.566, 4.074, 12.947], [-5.68, 5.534, 13.19], [-6.28, 2.242, 13.286], [-2.738, 5.801, 14.839], [-8.504, 4.268, 14.595], [-2.858, 2.629, 14.847], [-8.859, 0.886, 14.873], [-11.019, 2.723, 15.118], [-11.077, 5.706, 15.258], [-5.111, 0.702, 15.362], [-5.047, 4.248, 15.648], [-6.92, 5.932, 16.79], [-0.961, 0.897, 16.69], [-6.898, 2.524, 16.68], [-1.056, 4.207, 16.971], [-3.601, 5.911, 17.837], [-9.538, 0.898, 17.812], [-3.61, 2.533, 17.824], [-9.377, 4.237, 17.466], [-12.172, 6.167, 19.061], [-5.628, 0.9, 18.848], [-12.173, 2.35, 18.992], [-5.678, 4.229, 18.797], [-7.944, 5.904, 19.87], [-2.542, 0.897, 20.539], [-7.906, 2.573, 19.7], [-2.455, 4.215, 20.144]]}}, {"contact_face": "(001)", "contact_strains_percent": [3.6, -4.7], "area_angstrom2": 76.9, "formula": "Pd23Si91Zr43", "electron_barrier_eV": 0.26, "hole_barrier_eV": 0.86, "interface_energy_J_per_m2": -0.41, "rough_electron_barriers_at_the_semiconductors_upper_and_lower_faces_from_the_field_in_its_middle_eV": [0.18, 0.35], "depth_of_the_deepest_atom_whose_bonding_differs_from_the_bulks_angstrom": 3.9, "k_mesh": [4, 4, 1], "largest_force_eV_per_angstrom": 0.064, "relaxation_settled": true, "thickest_mixed_layer_angstrom": 3.6, "contact_atoms": 66, "contact_atoms_over_3.6_angstrom_from_the_semiconductors": 33, "structure_from_the_learned_potential": {"lattice_angstrom": [[-7.693, 0.0, 0.0], [1.923, -9.993, 0.0], [0.123, -1.566, 39.856]], "species": ["Pd", "Pd", "Pd", "Pd", "Pd", "Pd", "Pd", "Si", "Zr", "Si", "Zr", "Zr", "Zr", "Zr", "Zr", "Si", "Si", "Si", "Si", "Si", "Si", "Si", "Zr", "Si", "Pd", "Pd", "Si", "Si", "Si", "Si", "Si", "Si", "Si", "Si", "Si", "Si", "Si", "Si", "Si", "Si", "Si", "Si", "Si", "Si", "Si", "Si", "Si", "Si", "Si", "Si", "Si", "Si", "Si", "Si", "Si", "Si", "Si", "Si", "Si", "Si", "Si", "Si", "Si", "Si", "Si", "Si", "Si", "Si", "Si", "Si", "Si", "Si", "Si", "Si", "Si", "Si", "Si", "Si", "Si", "Si", "Si", "Si", "Si", "Si", "Si", "Si", "Si", "Si", "Si", "Si", "Si", "Si", "Si", "Si", "Si", "Si", "Si", "Si", "Zr", "Zr", "Si", "Si", "Si", "Si", "Si", "Si", "Si", "Zr", "Zr", "Zr", "Zr", "Zr", "Zr", "Si", "Si", "Pd", "Pd", "Pd", "Pd", "Pd", "Pd", "Pd", "Zr", "Zr", "Zr", "Zr", "Zr", "Zr", "Zr", "Zr", "Zr", "Zr", "Zr", "Zr", "Zr", "Zr", "Pd", "Pd", "Pd", "Pd", "Pd", "Pd", "Pd", "Zr", "Zr", "Zr", "Zr", "Zr", "Zr", "Zr", "Zr", "Zr", "Zr", "Zr", "Zr", "Zr", "Zr"], "cartesian_positions_angstrom": [[-0.019, -5.603, -14.904], [-2.984, -7.27, -14.747], [-4.856, -4.271, -14.688], [-3.36, -0.004, -14.635], [-1.284, -2.89, -14.528], [-6.204, -1.415, -14.587], [0.792, -8.336, -13.987], [-4.581, -9.068, -13.728], [-3.828, -2.432, -12.872], [0.189, -6.313, -12.73], [-4.85, -6.488, -12.705], [-2.079, -4.972, -12.64], [-1.224, -0.8, -12.607], [-1.814, -8.321, -12.365], [-6.93, -3.712, -12.38], [-6.073, -1.023, -12.255], [0.959, -8.107, -11.437], [-4.425, -4.414, -11.166], [-3.744, -0.532, -10.827], [-1.795, -2.996, -10.81], [-0.709, -6.295, -10.554], [-3.151, -6.532, -10.563], [-4.325, -9.046, -10.412], [0.15, -1.559, -10.383], [-5.31, -2.381, -10.287], [0.331, -9.783, -9.878], [-3.762, -0.078, -8.389], [-1.924, -3.264, -8.368], [-0.047, -6.549, -8.274], [-3.796, -6.645, -8.275], [-5.754, -3.31, -8.168], [-7.637, -0.046, -8.101], [-3.73, -8.885, -7.509], [0.007, -8.796, -7.508], [-5.754, -5.545, -7.512], [-3.822, -2.225, -7.45], [-1.93, -5.458, -7.449], [-0.007, -2.276, -7.393], [0.0, -2.221, -5.104], [0.0, -8.883, -5.104], [-3.846, -2.221, -5.104], [-3.846, -8.883, -5.104], [-5.77, -5.552, -5.104], [-1.923, -5.552, -5.104], [-5.77, -1.11, -4.318], [-5.77, -7.773, -4.318], [-1.923, -1.11, -4.318], [-1.923, -7.773, -4.318], [-3.846, -4.442, -4.318], [0.0, -4.442, -4.318], [-5.77, -1.11, -1.963], [-5.77, -7.773, -1.963], [-1.923, -1.11, -1.963], [-1.923, -7.773, -1.963], [-3.846, -4.442, -1.963], [0.0, -4.442, -1.963], [-3.846, 0.0, -1.178], [-3.846, -6.662, -1.178], [0.0, 0.0, -1.178], [0.0, -6.662, -1.178], [-1.923, -3.331, -1.178], [-5.77, -3.331, -1.178], [-3.846, 0.0, 1.178], [-3.846, -6.662, 1.178], [0.0, 0.0, 1.178], [0.0, -6.662, 1.178], [-1.923, -3.331, 1.178], [-5.77, -3.331, 1.178], [0.0, -8.883, 1.963], [-1.923, -5.552, 1.963], [-3.846, -8.883, 1.963], [-5.77, -5.552, 1.963], [0.0, -2.221, 1.963], [-3.846, -2.221, 1.963], [0.0, -8.883, 4.318], [-1.923, -5.552, 4.318], [-3.846, -8.883, 4.318], [-5.77, -5.552, 4.318], [0.0, -2.221, 4.318], [-3.846, -2.221, 4.318], [-5.77, -7.773, 5.104], [0.0, -4.442, 5.104], [-1.923, -7.773, 5.104], [-3.846, -4.442, 5.104], [-5.77, -1.11, 5.104], [-1.923, -1.11, 5.104], [-1.953, -7.765, 7.402], [-5.753, -1.166, 7.432], [-1.945, -1.048, 7.444], [-3.909, -4.365, 7.472], [-5.772, -7.783, 7.502], [0.038, -4.451, 7.539], [-1.941, -3.271, 8.208], [-3.821, -6.593, 8.185], [-1.983, -9.948, 8.214], [-7.65, -0.11, 8.249], [-0.048, -6.776, 8.316], [-5.776, -3.294, 8.452], [-0.844, -4.897, 10.354], [-4.987, -8.288, 10.333], [-3.622, -5.908, 10.425], [-1.787, -2.369, 10.457], [-2.276, -9.467, 10.485], [0.046, -0.868, 10.568], [0.054, -7.325, 10.69], [-5.729, -3.166, 10.932], [-3.736, -1.624, 11.389], [-5.854, -5.677, 12.125], [0.122, -9.594, 12.143], [-2.409, -7.398, 12.259], [-3.144, -4.072, 12.304], [-5.824, -0.505, 12.502], [-0.211, -2.791, 12.752], [-0.691, -5.493, 13.1], [-5.128, -8.123, 13.128], [-3.007, -1.568, 13.852], [-5.401, -3.177, 13.799], [0.214, -7.533, 14.212], [-0.306, -0.184, 14.39], [-4.303, -5.813, 14.416], [-2.675, -8.926, 14.502], [-1.782, -4.143, 14.704], [-5.523, -1.013, 15.982], [-0.56, -9.553, 16.023], [-5.143, -8.05, 15.943], [-3.89, -3.603, 16.132], [-0.82, -2.207, 16.154], [-2.073, -6.601, 15.828], [0.891, -4.984, 15.604], [-6.163, -3.082, 18.143], [-3.188, -1.541, 18.229], [-0.111, -0.106, 18.097], [-4.502, -5.884, 17.964], [-1.438, -4.481, 17.967], [-2.868, -8.686, 18.021], [0.19, -7.203, 17.905], [0.82, -5.213, 19.881], [-3.656, -3.847, 19.724], [-0.778, -2.362, 19.686], [-5.34, -7.92, 19.746], [-2.075, -6.536, 19.755], [-5.562, -0.803, 19.827], [-0.574, -9.257, 19.766], [-6.142, -3.021, 21.468], [-3.105, -1.596, 21.461], [-0.179, -0.152, 21.435], [-4.499, -5.888, 21.514], [-1.456, -4.394, 21.55], [-2.911, -8.651, 21.481], [0.132, -7.263, 21.58], [0.885, -5.068, 23.532], [-3.766, -3.71, 23.557], [-0.788, -2.127, 23.745], [-5.259, -8.156, 23.66], [-2.266, -6.532, 23.681], [-5.466, -0.909, 23.397], [-0.6, -9.439, 23.49]]}, "structure_relaxed_in_r2scan": {"lattice_angstrom": [[-7.693, 0.0, 0.0], [1.923, -9.993, 0.0], [0.078, -1.658, 39.797]], "species": ["Pd", "Pd", "Pd", "Pd", "Pd", "Pd", "Pd", "Si", "Zr", "Si", "Zr", "Zr", "Zr", "Zr", "Zr", "Si", "Si", "Si", "Si", "Si", "Si", "Si", "Zr", "Si", "Pd", "Pd", "Si", "Si", "Si", "Si", "Si", "Si", "Si", "Si", "Si", "Si", "Si", "Si", "Si", "Si", "Si", "Si", "Si", "Si", "Si", "Si", "Si", "Si", "Si", "Si", "Si", "Si", "Si", "Si", "Si", "Si", "Si", "Si", "Si", "Si", "Si", "Si", "Si", "Si", "Si", "Si", "Si", "Si", "Si", "Si", "Si", "Si", "Si", "Si", "Si", "Si", "Si", "Si", "Si", "Si", "Si", "Si", "Si", "Si", "Si", "Si", "Si", "Si", "Si", "Si", "Si", "Si", "Si", "Si", "Si", "Si", "Si", "Si", "Zr", "Zr", "Si", "Si", "Si", "Si", "Si", "Si", "Si", "Zr", "Zr", "Zr", "Zr", "Zr", "Zr", "Si", "Si", "Pd", "Pd", "Pd", "Pd", "Pd", "Pd", "Pd", "Zr", "Zr", "Zr", "Zr", "Zr", "Zr", "Zr", "Zr", "Zr", "Zr", "Zr", "Zr", "Zr", "Zr", "Pd", "Pd", "Pd", "Pd", "Pd", "Pd", "Pd", "Zr", "Zr", "Zr", "Zr", "Zr", "Zr", "Zr", "Zr", "Zr", "Zr", "Zr", "Zr", "Zr", "Zr"], "cartesian_positions_angstrom": [[-0.004, -5.528, -14.888], [-2.998, -7.029, -14.78], [-4.732, -4.289, -14.729], [-3.25, 0.02, -14.613], [-1.284, -2.853, -14.53], [-6.248, -1.372, -14.584], [0.901, -8.272, -13.993], [-4.506, -9.042, -13.458], [-3.776, -2.45, -12.807], [0.216, -6.268, -12.71], [-4.837, -6.415, -12.66], [-2.087, -4.944, -12.637], [-1.154, -0.77, -12.606], [-1.785, -8.236, -12.393], [-6.935, -3.679, -12.322], [-6.031, -1.089, -12.234], [1.002, -8.107, -11.433], [-4.454, -4.382, -11.056], [-3.77, -0.465, -10.894], [-1.698, -2.993, -10.768], [-0.73, -6.378, -10.544], [-3.154, -6.526, -10.581], [-4.28, -9.061, -10.408], [0.19, -1.542, -10.354], [-5.243, -2.32, -10.184], [0.334, -9.835, -9.893], [-3.786, -0.086, -8.434], [-1.926, -3.282, -8.362], [-0.024, -6.571, -8.277], [-3.768, -6.654, -8.285], [-5.761, -3.337, -8.133], [-7.645, -0.05, -8.107], [-3.73, -8.893, -7.497], [-0.005, -8.812, -7.511], [-5.731, -5.57, -7.508], [-3.822, -2.224, -7.454], [-1.913, -5.482, -7.442], [-0.01, -2.28, -7.395], [0.0, -2.221, -5.104], [0.0, -8.883, -5.104], [-3.846, -2.221, -5.104], [-3.846, -8.883, -5.104], [-5.77, -5.552, -5.104], [-1.923, -5.552, -5.104], [-5.77, -1.11, -4.318], [-5.77, -7.773, -4.318], [-1.923, -1.11, -4.318], [-1.923, -7.773, -4.318], [-3.846, -4.442, -4.318], [0.0, -4.442, -4.318], [-5.77, -1.11, -1.963], [-5.77, -7.773, -1.963], [-1.923, -1.11, -1.963], [-1.923, -7.773, -1.963], [-3.846, -4.442, -1.963], [0.0, -4.442, -1.963], [-3.846, 0.0, -1.178], [-3.846, -6.662, -1.178], [0.0, 0.0, -1.178], [0.0, -6.662, -1.178], [-1.923, -3.331, -1.178], [-5.77, -3.331, -1.178], [-3.846, 0.0, 1.178], [-3.846, -6.662, 1.178], [0.0, 0.0, 1.178], [0.0, -6.662, 1.178], [-1.923, -3.331, 1.178], [-5.77, -3.331, 1.178], [0.0, -8.883, 1.963], [-1.923, -5.552, 1.963], [-3.846, -8.883, 1.963], [-5.77, -5.552, 1.963], [0.0, -2.221, 1.963], [-3.846, -2.221, 1.963], [0.0, -8.883, 4.318], [-1.923, -5.552, 4.318], [-3.846, -8.883, 4.318], [-5.77, -5.552, 4.318], [0.0, -2.221, 4.318], [-3.846, -2.221, 4.318], [-5.77, -7.773, 5.104], [0.0, -4.442, 5.104], [-1.923, -7.773, 5.104], [-3.846, -4.442, 5.104], [-5.77, -1.11, 5.104], [-1.923, -1.11, 5.104], [-1.926, -7.753, 7.405], [-5.734, -1.152, 7.433], [-1.938, -1.052, 7.451], [-3.892, -4.37, 7.475], [-5.753, -7.792, 7.487], [0.061, -4.436, 7.531], [-1.931, -3.268, 8.227], [-3.812, -6.592, 8.193], [-1.971, -9.927, 8.25], [-7.643, -0.121, 8.263], [-0.01, -6.757, 8.326], [-5.753, -3.28, 8.468], [-0.875, -4.945, 10.361], [-5.006, -8.287, 10.334], [-3.607, -5.94, 10.44], [-1.785, -2.421, 10.488], [-2.345, -9.502, 10.527], [0.068, -0.911, 10.576], [0.029, -7.368, 10.697], [-5.743, -3.197, 10.936], [-3.753, -1.669, 11.419], [-5.85, -5.731, 12.078], [0.14, -9.69, 12.145], [-2.43, -7.448, 12.273], [-3.172, -4.104, 12.326], [-5.831, -0.562, 12.538], [-0.198, -2.859, 12.756], [-0.702, -5.55, 13.1], [-5.115, -8.16, 13.158], [-2.977, -1.629, 13.824], [-5.392, -3.179, 13.849], [0.26, -7.539, 14.198], [-0.342, -0.215, 14.478], [-4.366, -5.861, 14.483], [-2.846, -8.903, 14.603], [-1.769, -4.177, 14.739], [-5.571, -1.025, 16.065], [-0.613, -9.569, 16.015], [-5.219, -8.042, 16.014], [-3.895, -3.596, 16.148], [-0.836, -2.228, 16.183], [-2.09, -6.596, 15.822], [0.887, -4.974, 15.677], [-6.226, -3.102, 18.188], [-3.202, -1.557, 18.243], [-0.158, -0.096, 18.124], [-4.561, -5.865, 17.961], [-1.5, -4.527, 18.021], [-2.872, -8.662, 18.014], [0.144, -7.21, 17.926], [0.771, -5.174, 19.946], [-3.764, -3.811, 19.744], [-0.823, -2.349, 19.694], [-5.206, -7.964, 19.738], [-2.223, -6.555, 19.897], [-5.572, -0.796, 19.76], [-0.631, -9.329, 19.787], [-6.171, -2.97, 21.526], [-3.18, -1.603, 21.521], [-0.206, -0.177, 21.432], [-4.548, -5.867, 21.488], [-1.5, -4.358, 21.544], [-2.934, -8.729, 21.506], [0.096, -7.29, 21.526], [0.859, -5.092, 23.486], [-3.81, -3.734, 23.595], [-0.848, -2.176, 23.711], [-5.285, -8.116, 23.557], [-2.263, -6.522, 23.555], [-5.522, -0.89, 23.549], [-0.633, -9.442, 23.518]]}}, {"contact_face": "(001)", "contact_strains_percent": [-0.1, -3.9], "area_angstrom2": 64.1, "formula": "Pd18Si70Zr34", "electron_barrier_eV": 0.26, "hole_barrier_eV": 0.86, "interface_energy_J_per_m2": -0.22, "rough_electron_barriers_at_the_semiconductors_upper_and_lower_faces_from_the_field_in_its_middle_eV": [0.03, 0.49], "depth_of_the_deepest_atom_whose_bonding_differs_from_the_bulks_angstrom": 3.9, "k_mesh": [4, 4, 1], "largest_force_eV_per_angstrom": 0.115, "relaxation_settled": true, "thickest_mixed_layer_angstrom": 2.1, "contact_atoms": 52, "contact_atoms_over_3.6_angstrom_from_the_semiconductors": 25, "structure_from_the_learned_potential": {"lattice_angstrom": [[0.0, 6.662, 0.0], [-9.616, -3.331, 0.0], [-1.509, -3.878, 37.275]], "species": ["Zr", "Zr", "Zr", "Zr", "Zr", "Zr", "Si", "Pd", "Pd", "Pd", "Pd", "Pd", "Si", "Si", "Si", "Si", "Zr", "Zr", "Pd", "Si", "Si", "Si", "Si", "Si", "Si", "Si", "Si", "Si", "Si", "Si", "Si", "Si", "Si", "Si", "Si", "Si", "Si", "Si", "Si", "Si", "Si", "Si", "Si", "Si", "Si", "Si", "Si", "Si", "Si", "Si", "Si", "Si", "Si", "Si", "Si", "Si", "Si", "Si", "Si", "Si", "Si", "Si", "Si", "Si", "Si", "Si", "Si", "Si", "Si", "Si", "Si", "Si", "Si", "Si", "Si", "Si", "Si", "Si", "Si", "Zr", "Zr", "Si", "Si", "Si", "Si", "Si", "Zr", "Zr", "Zr", "Zr", "Zr", "Zr", "Pd", "Pd", "Pd", "Pd", "Pd", "Pd", "Zr", "Zr", "Zr", "Zr", "Zr", "Zr", "Zr", "Zr", "Zr", "Zr", "Zr", "Zr", "Pd", "Pd", "Pd", "Pd", "Pd", "Pd", "Zr", "Zr", "Zr", "Zr", "Zr", "Zr"], "cartesian_positions_angstrom": [[-8.463, -1.065, -14.025], [-8.748, 2.176, -14.038], [-5.704, 2.14, -13.723], [-2.062, 2.233, -13.682], [-2.123, 5.46, -13.147], [-5.559, 5.438, -13.14], [-3.86, 0.779, -12.368], [-0.285, 3.258, -11.864], [-7.412, 3.329, -11.886], [-3.88, 3.243, -11.815], [-7.539, -0.943, -10.561], [-0.156, 5.723, -10.654], [-2.018, 4.115, -10.463], [-9.775, -2.56, -12.296], [-7.591, 0.83, -12.084], [-5.683, 4.133, -10.436], [-5.676, 1.282, -10.254], [-1.969, 1.258, -10.289], [-3.842, 5.755, -10.638], [-7.699, -0.015, -8.363], [-9.604, -3.357, -8.413], [-1.92, 3.361, -8.2], [-5.768, 3.366, -8.179], [-3.834, -0.052, -8.364], [0.032, 4.46, -7.473], [-7.734, -2.213, -7.474], [-5.766, 1.075, -7.473], [-1.909, 1.074, -7.485], [-3.84, 4.444, -7.411], [-7.693, -2.221, -5.104], [-3.846, 4.442, -5.104], [-5.77, 1.11, -5.104], [0.0, 4.442, -5.104], [-1.923, 1.11, -5.104], [-5.77, -1.11, -4.318], [-1.923, 5.552, -4.318], [-3.846, 2.221, -4.318], [-7.693, 2.221, -4.318], [0.0, 2.221, -4.318], [-5.77, -1.11, -1.963], [-1.923, 5.552, -1.963], [-3.846, 2.221, -1.963], [-7.693, 2.221, -1.963], [0.0, 2.221, -1.963], [-3.846, 0.0, -1.178], [0.0, 6.662, -1.178], [-1.923, 3.331, -1.178], [-5.77, 3.331, -1.178], [-7.693, 0.0, -1.178], [-3.846, 0.0, 1.178], [0.0, 6.662, 1.178], [-1.923, 3.331, 1.178], [-5.77, 3.331, 1.178], [-7.693, 0.0, 1.178], [-1.923, 1.11, 1.963], [-7.693, -2.221, 1.963], [0.0, 4.442, 1.963], [-3.846, 4.442, 1.963], [-5.77, 1.11, 1.963], [-1.923, 1.11, 4.318], [-7.693, -2.221, 4.318], [0.0, 4.442, 4.318], [-3.846, 4.442, 4.318], [-5.77, 1.11, 4.318], [0.0, 2.221, 5.104], [-5.77, -1.11, 5.104], [-7.693, 2.221, 5.104], [-1.923, 5.552, 5.104], [-3.846, 2.221, 5.104], [-5.71, -1.232, 7.416], [-3.898, 2.168, 7.435], [-0.067, 2.25, 7.442], [-7.634, 2.213, 7.493], [-1.949, 5.555, 7.538], [-7.629, -0.122, 8.084], [-9.542, -3.237, 8.309], [-3.988, 0.018, 8.358], [-2.054, 3.302, 8.313], [-5.707, 3.292, 8.368], [-9.539, 1.087, 9.526], [-2.172, 0.038, 10.412], [-7.646, -0.476, 10.412], [-5.049, -0.005, 10.751], [-5.352, 3.31, 10.709], [-8.888, 3.401, 10.789], [-2.18, 3.421, 10.765], [-7.132, 1.583, 12.089], [-0.307, 2.032, 12.253], [-6.784, -1.85, 12.398], [-3.772, 5.022, 12.451], [-3.771, 1.794, 12.393], [-0.702, 5.158, 12.512], [-8.498, 3.276, 14.155], [-2.03, 3.288, 14.232], [-5.514, 0.183, 14.098], [-8.534, 0.185, 14.182], [-2.013, 0.33, 14.025], [-5.45, 3.186, 14.239], [-3.747, 5.062, 15.748], [-6.95, -1.614, 15.851], [-0.473, 1.711, 15.923], [-3.737, 1.671, 15.847], [-6.979, 1.691, 15.976], [-0.547, 5.077, 15.938], [-2.184, 0.018, 17.992], [-5.3, -0.026, 18.017], [-8.518, 0.023, 18.042], [-2.196, 3.4, 17.932], [-5.309, 3.413, 17.912], [-8.537, 3.394, 18.036], [-0.68, 1.787, 19.733], [-3.816, 1.793, 19.675], [-6.746, 1.753, 19.644], [-0.64, 4.941, 19.758], [-3.846, 4.884, 19.95], [-6.72, -1.736, 19.911], [-2.263, 0.036, 21.351], [-5.346, 0.057, 21.72], [-8.426, 0.041, 21.318], [-2.237, 3.309, 21.504], [-5.355, 3.194, 21.851], [-8.491, 3.318, 21.255]]}, "structure_relaxed_in_r2scan": {"lattice_angstrom": [[0.0, 6.662, 0.0], [-9.616, -3.331, 0.0], [-1.503, -3.908, 37.311]], "species": ["Zr", "Zr", "Zr", "Zr", "Zr", "Zr", "Si", "Pd", "Pd", "Pd", "Pd", "Pd", "Si", "Si", "Si", "Si", "Zr", "Zr", "Pd", "Si", "Si", "Si", "Si", "Si", "Si", "Si", "Si", "Si", "Si", "Si", "Si", "Si", "Si", "Si", "Si", "Si", "Si", "Si", "Si", "Si", "Si", "Si", "Si", "Si", "Si", "Si", "Si", "Si", "Si", "Si", "Si", "Si", "Si", "Si", "Si", "Si", "Si", "Si", "Si", "Si", "Si", "Si", "Si", "Si", "Si", "Si", "Si", "Si", "Si", "Si", "Si", "Si", "Si", "Si", "Si", "Si", "Si", "Si", "Si", "Zr", "Zr", "Si", "Si", "Si", "Si", "Si", "Zr", "Zr", "Zr", "Zr", "Zr", "Zr", "Pd", "Pd", "Pd", "Pd", "Pd", "Pd", "Zr", "Zr", "Zr", "Zr", "Zr", "Zr", "Zr", "Zr", "Zr", "Zr", "Zr", "Zr", "Pd", "Pd", "Pd", "Pd", "Pd", "Pd", "Zr", "Zr", "Zr", "Zr", "Zr", "Zr"], "cartesian_positions_angstrom": [[-8.455, -1.074, -14.052], [-8.779, 2.193, -14.058], [-5.699, 2.216, -13.755], [-2.051, 2.272, -13.732], [-2.171, 5.497, -13.217], [-5.528, 5.51, -13.213], [-3.856, 0.847, -12.339], [-0.304, 3.276, -11.845], [-7.393, 3.354, -11.881], [-3.875, 3.287, -11.839], [-7.552, -0.923, -10.567], [-0.131, 5.748, -10.656], [-2.018, 4.195, -10.474], [-9.763, -2.526, -12.276], [-7.618, 0.873, -12.085], [-5.679, 4.202, -10.454], [-5.709, 1.305, -10.277], [-1.956, 1.274, -10.293], [-3.845, 5.785, -10.632], [-7.704, -0.044, -8.36], [-9.594, -3.386, -8.414], [-1.934, 3.354, -8.215], [-5.762, 3.357, -8.197], [-3.843, -0.04, -8.37], [0.025, 4.433, -7.47], [-7.727, -2.234, -7.468], [-5.777, 1.063, -7.463], [-1.901, 1.063, -7.477], [-3.843, 4.438, -7.411], [-7.693, -2.221, -5.104], [-3.846, 4.442, -5.104], [-5.77, 1.11, -5.104], [0.0, 4.442, -5.104], [-1.923, 1.11, -5.104], [-5.77, -1.11, -4.318], [-1.923, 5.552, -4.318], [-3.846, 2.221, -4.318], [-7.693, 2.221, -4.318], [0.0, 2.221, -4.318], [-5.77, -1.11, -1.963], [-1.923, 5.552, -1.963], [-3.846, 2.221, -1.963], [-7.693, 2.221, -1.963], [0.0, 2.221, -1.963], [-3.846, 0.0, -1.178], [0.0, 6.662, -1.178], [-1.923, 3.331, -1.178], [-5.77, 3.331, -1.178], [-7.693, 0.0, -1.178], [-3.846, 0.0, 1.178], [0.0, 6.662, 1.178], [-1.923, 3.331, 1.178], [-5.77, 3.331, 1.178], [-7.693, 0.0, 1.178], [-1.923, 1.11, 1.963], [-7.693, -2.221, 1.963], [0.0, 4.442, 1.963], [-3.846, 4.442, 1.963], [-5.77, 1.11, 1.963], [-1.923, 1.11, 4.318], [-7.693, -2.221, 4.318], [0.0, 4.442, 4.318], [-3.846, 4.442, 4.318], [-5.77, 1.11, 4.318], [0.0, 2.221, 5.104], [-5.77, -1.11, 5.104], [-7.693, 2.221, 5.104], [-1.923, 5.552, 5.104], [-3.846, 2.221, 5.104], [-5.723, -1.232, 7.411], [-3.909, 2.169, 7.442], [-0.075, 2.241, 7.446], [-7.647, 2.217, 7.489], [-1.976, 5.568, 7.538], [-7.636, -0.131, 8.07], [-9.55, -3.241, 8.33], [-4.018, 0.012, 8.373], [-2.071, 3.32, 8.311], [-5.72, 3.283, 8.377], [-9.544, 1.048, 9.535], [-2.164, -0.043, 10.37], [-7.62, -0.535, 10.382], [-5.067, -0.039, 10.72], [-5.308, 3.311, 10.706], [-8.858, 3.386, 10.788], [-2.204, 3.486, 10.794], [-7.115, 1.549, 12.044], [-0.232, 2.108, 12.159], [-6.742, -1.866, 12.405], [-3.762, 5.091, 12.472], [-3.762, 1.826, 12.407], [-0.712, 5.182, 12.513], [-8.485, 3.268, 14.168], [-1.987, 3.283, 14.203], [-5.498, 0.231, 14.11], [-8.537, 0.168, 14.204], [-1.987, 0.407, 13.984], [-5.469, 3.18, 14.265], [-3.72, 5.074, 15.731], [-6.959, -1.61, 15.827], [-0.508, 1.706, 15.965], [-3.713, 1.683, 15.859], [-6.982, 1.692, 15.986], [-0.545, 5.089, 15.948], [-2.195, 0.007, 17.994], [-5.304, -0.038, 17.962], [-8.523, 0.03, 18.006], [-2.196, 3.414, 17.929], [-5.302, 3.436, 17.876], [-8.529, 3.412, 18.03], [-0.632, 1.746, 19.699], [-3.821, 1.777, 19.64], [-6.764, 1.755, 19.578], [-0.619, 4.97, 19.749], [-3.865, 4.874, 19.974], [-6.738, -1.729, 19.907], [-2.283, 0.048, 21.336], [-5.355, 0.071, 21.745], [-8.407, 0.039, 21.295], [-2.223, 3.289, 21.468], [-5.359, 3.221, 21.867], [-8.458, 3.283, 21.297]]}}], "notes_on_the_results": {"notes": ["at electron barriers under 0.11 eV the Fermi level is inside r²SCAN's own conduction band, whose electrons may hold the barrier up", "in all of its cells the two crystals have mixed, so the interface isn't abrupt: the barrier there is that of the mixed layer found, and not of the contact's own crystal and face, and the interface energy includes the heat of that reaction, as far as this thin cell and short search let it go", "the search could add or remove atoms at the chemical potentials given, as if from a reservoir, and the interface energy includes what that gained; had the two crystals been their only source, with pure elements left over, the same cells would give −0.28 J/m², or less if those elements reacted in turn"]}, "run_times": ["structure search with the learned potential PET-MAD, 8 runs (122 to 182 atoms): 654 to 1,096 s each on 16 vCPUs (AMD EPYC).", "r²SCAN relaxation in our DFT code, 3 runs (122 to 157 atoms): 112 to 344 s each on 16 vCPUs (AMD EPYC, Intel Xeon).", "r²SCAN single point in our DFT code (143 atoms): 451 s on 16 vCPUs (Intel Xeon).", "r²SCAN single point in our DFT code, 2 runs (122 to 157 atoms): 97 to 193 s each on 16 vCPUs (AMD EPYC)."]}